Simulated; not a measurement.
{"material": "amorphous B₀.₈Mg₀.₂O₁.₄ on InAs", "family": "amorphous insulators on silicon, germanium and other cubic channels", "design": {"channel": "InAs", "host": "B", "guest": "Mg", "share": 0.2, "nitrogen": 0}, "what": "one periodic stack of amorphous B₀.₈Mg₀.₂O₁.₄ and InAs(001), with two interfaces", "formula": "In48Mg16As40B64O124", "method": "A stack is periodic, with two abrupt interfaces on InAs(001), and has no native oxide, interlayer, hydrogen or fixed charge. Both of the channel's faces end in In. The insulator has just enough extra anions to take the electrons of the faces' cut bonds. The insulator was melted and quenched between the faces by the learned potential PET-MAD, with every mass set to 25 u, under restraints that keep the channel whole, its back bonds free of anions, the anions apart and the film unpolarised. Then r²SCAN relaxed it for up to about eight steps at one k-point, with the channel's inner planes held, and lined up the two sides by the potentials at their atoms. The insulator's edges are medians over 6 cells of the glass alone, which PET-MAD quenched and r²SCAN relaxed. They are from PBE0 with 1/ε∞ of exact exchange, in one snapshot of PET-MAD's zero-point and 300 K vibrations. The channel's edges are HSE06's at r²SCAN's lattice, with the valence edge raised as spin–orbit coupling raises r²SCAN's. The code is our DFT code, but for the channel's lattice and spin–orbit shift and the glass's ε∞, which are VASP's.", "check_against_measurements": {"summary": "This method failed its check, against internal photoemission from one group on 12 channels and photoemission from seven groups on silicon. Between channels, a change in the insulator's conduction edge over the channel's valence edge was 0.68 eV off (root mean square), where 0.5 was allowed and predicting no change gives 0.70. A change of insulator was 0.69 eV off for electrons, against 0.64, and 0.87 for holes, against 0.92. Without silica, both were about twice as far off as predicting no change. Against internal photoemission, the conduction edges of insulators other than silica lay 0.5 eV too low on silicon, on average, and 0.5 eV too high on germanium. Barriers for holes were 0.7 eV too high on average, and Al₂O₃'s and HfO₂'s on silicon 0.9 to 2.3 eV too high. Nine of the alloy channels weren't compared, SiGe among them. The channel's gap, which the barrier for electrons subtracts, is unchecked, as are the density, the permittivity and the bonds.", "properties": {}}, "caveats": ["The potential feels no long-range field, and it sets where the ions near the interface end up, and so the interface's dipole. Melting eight pairs again in r²SCAN moved their mean barriers by up to 0.7 eV, and the standard errors leave that out.", "A stack has a gap if r²SCAN gives it over 0.3 eV at its one k-point. The others are averaged in, and the mean is unsound if they are the majority.", "By our own rule, a cell is partly crystallised if its cations' strongest Bragg peak is over half a perfect crystal's. Glassy ones have 0.15 to 0.4 of it, and some lie between.", "The hybrid's gaps of these glasses can miss those of real films by about 2 eV either way. Silica's is 9.9 eV against a measured 8.9 (Afanas'ev and Stesmans, 2000)."], "this_stack": {"electron_barrier_ev": 4.2, "hole_barrier_ev": 4.505, "r2scan_gap_at_one_k_point_ev": 1.375}, "mean_of_all_stacks": {"electron_barrier_ev": 4.958, "hole_barrier_ev": 3.749, "percent_with_a_gap": 100.0}, "partly_crystallised": false, "strongest_bragg_peak_of_the_cations": 0.129, "mean_atom_of_the_channel_faces": {"bonds_to_insulator_anions": 2.625, "bonds_to_insulator_cations": 0.188, "bonds_along_the_face": 0.0, "share_with_under_four_bonds": 0.0}, "largest_force_left_ev_angstrom": 0.238, "quench_ps": 14.7, "structure_from_learned_potential": {"lattice_angstrom": [[12.219, 0.0, 0.0], [0.0, 12.219, 0.0], [0.0, 0.0, 35.481]], "sites_fractional": [["In", 0.9732, 0.9852, 0.4178], ["In", 0.2825, 0.2898, 0.4303], ["In", 0.0204, 0.4971, 0.4342], ["In", 0.2391, 0.7364, 0.4276], ["In", 0.5134, 0.0305, 0.4393], ["In", 0.7613, 0.2809, 0.4225], ["In", 0.503, 0.504, 0.4334], ["In", 0.7467, 0.7491, 0.4162], ["As", 0.1323, 0.3794, 0.3864], ["As", 0.3794, 0.1322, 0.3918], ["As", 0.1253, 0.8714, 0.3852], ["As", 0.3818, 0.6301, 0.3871], ["As", 0.6233, 0.395, 0.3837], ["As", 0.8718, 0.1362, 0.3822], ["As", 0.6183, 0.8941, 0.3871], ["As", 0.8892, 0.6197, 0.3865], ["In", 0.0073, 0.2566, 0.3433], ["In", 0.255, 0.0046, 0.3456], ["In", 0.0006, 0.749, 0.3422], ["In", 0.2559, 0.5065, 0.3442], ["In", 0.5035, 0.2532, 0.345], ["In", 0.7488, 0.0023, 0.3426], ["In", 0.5032, 0.7571, 0.3446], ["In", 0.7574, 0.5078, 0.3424], ["As", 0.125, 0.125, 0.3013], ["As", 0.375, 0.375, 0.3013], ["As", 0.125, 0.625, 0.3013], ["As", 0.375, 0.875, 0.3013], ["As", 0.625, 0.125, 0.3013], ["As", 0.875, 0.375, 0.3013], ["As", 0.625, 0.625, 0.3013], ["As", 0.875, 0.875, 0.3013], ["In", 0.0, 0.0, 0.2583], ["In", 0.25, 0.25, 0.2583], ["In", 0.0, 0.5, 0.2583], ["In", 0.25, 0.75, 0.2583], ["In", 0.5, 0.0, 0.2583], ["In", 0.75, 0.25, 0.2583], ["In", 0.5, 0.5, 0.2583], ["In", 0.75, 0.75, 0.2583], ["As", 0.125, 0.375, 0.2152], ["As", 0.375, 0.125, 0.2152], ["As", 0.125, 0.875, 0.2152], ["As", 0.375, 0.625, 0.2152], ["As", 0.625, 0.375, 0.2152], ["As", 0.875, 0.125, 0.2152], ["As", 0.625, 0.875, 0.2152], ["As", 0.875, 0.625, 0.2152], ["In", 0.0, 0.25, 0.1722], ["In", 0.25, 0.0, 0.1722], ["In", 0.0, 0.75, 0.1722], ["In", 0.25, 0.5, 0.1722], ["In", 0.5, 0.25, 0.1722], ["In", 0.75, 0.0, 0.1722], ["In", 0.5, 0.75, 0.1722], ["In", 0.75, 0.5, 0.1722], ["As", 0.125, 0.125, 0.1291], ["As", 0.375, 0.375, 0.1291], ["As", 0.125, 0.625, 0.1291], ["As", 0.375, 0.875, 0.1291], ["As", 0.625, 0.125, 0.1291], ["As", 0.875, 0.375, 0.1291], ["As", 0.625, 0.625, 0.1291], ["As", 0.875, 0.875, 0.1291], ["In", 0.9924, 0.0056, 0.0861], ["In", 0.2435, 0.2539, 0.0855], ["In", 0.0006, 0.4989, 0.0823], ["In", 0.251, 0.7472, 0.0881], ["In", 0.501, 0.997, 0.0858], ["In", 0.7549, 0.2503, 0.0868], ["In", 0.5019, 0.5002, 0.0871], ["In", 0.7528, 0.7506, 0.0835], ["As", 0.1344, 0.3779, 0.0373], ["As", 0.3636, 0.1149, 0.0453], ["As", 0.119, 0.8701, 0.0498], ["As", 0.3818, 0.6311, 0.0454], ["As", 0.6362, 0.3818, 0.0453], ["As", 0.8811, 0.139, 0.0401], ["As", 0.6279, 0.8839, 0.0391], ["As", 0.8852, 0.6369, 0.0402], ["In", 0.0257, 0.2359, 0.9926], ["In", 0.2326, 0.9824, 0.0026], ["In", 0.0213, 0.7661, 0.9933], ["In", 0.2901, 0.5017, 0.9967], ["In", 0.5011, 0.2452, 0.0148], ["In", 0.7441, 0.027, 0.9983], ["In", 0.4932, 0.7635, 0.9987], ["In", 0.7521, 0.5175, 0.0008], ["O", 0.1278, 0.8707, 0.8948], ["O", 0.1957, 0.242, 0.5689], ["O", 0.2928, 0.3718, 0.5324], ["O", 0.2745, 0.3997, 0.8332], ["O", 0.829, 0.5121, 0.6281], ["B", 0.7917, 0.1138, 0.7173], ["O", 0.3734, 0.8878, 0.9833], ["O", 0.9377, 0.6861, 0.8906], ["B", 0.0109, 0.8098, 0.5638], ["Mg", 0.2442, 0.772, 0.5274], ["B", 0.1925, 0.5631, 0.4871], ["O", 0.5142, 0.7438, 0.6625], ["O", 0.4863, 0.4382, 0.7754], ["Mg", 0.8265, 0.0166, 0.889], ["O", 0.1152, 0.4284, 0.6702], ["O", 0.2911, 0.1201, 0.7459], ["O", 0.8457, 0.1815, 0.6926], ["O", 0.2875, 0.2514, 0.7914], ["O", 0.3994, 0.7292, 0.736], ["O", 0.7599, 0.5388, 0.692], ["B", 0.655, 0.2372, 0.8241], ["O", 0.3364, 0.8759, 0.5526], ["O", 0.5168, 0.9318, 0.8412], ["O", 0.1058, 0.6303, 0.975], ["B", 0.2683, 0.0223, 0.7257], ["B", 0.8814, 0.4903, 0.8241], ["B", 0.5409, 0.4624, 0.7423], ["O", 0.4517, 0.6495, 0.9572], ["O", 0.2802, 0.1008, 0.6044], ["B", 0.8598, 0.444, 0.4807], ["B", 0.5538, 0.1532, 0.8791], ["O", 0.4403, 0.5734, 0.5696], ["O", 0.4863, 0.4839, 0.7101], ["O", 0.4689, 0.711, 0.482], ["O", 0.8191, 0.0564, 0.5969], ["O", 0.6242, 0.655, 0.4459], ["O", 0.1646, 0.1276, 0.9738], ["O", 0.865, 0.3301, 0.651], ["B", 0.427, 0.9285, 0.5614], ["O", 0.5347, 0.4908, 0.4938], ["O", 0.3084, 0.1672, 0.931], ["O", 0.5913, 0.0587, 0.6647], ["Mg", 0.509, 0.2795, 0.6527], ["O", 0.4684, 0.3703, 0.8388], ["B", 0.0199, 0.3655, 0.8069], ["O", 0.1946, 0.7032, 0.6786], ["O", 0.9315, 0.5336, 0.4827], ["Mg", 0.5406, 0.1739, 0.5455], ["B", 0.8016, 0.7857, 0.6729], ["B", 0.2396, 0.1543, 0.7792], ["O", 0.8526, 0.4397, 0.9632], ["B", 0.5402, 0.5837, 0.9578], ["O", 0.6955, 0.8414, 0.6653], ["O", 0.4338, 0.0458, 0.5652], ["B", 0.1524, 0.3366, 0.68], ["O", 0.9185, 0.8133, 0.9382], ["O", 0.2219, 0.9363, 0.7392], ["B", 0.1855, 0.8074, 0.6686], ["O", 0.6808, 0.1133, 0.7209], ["B", 0.7003, 0.2842, 0.6005], ["B", 0.3649, 0.3579, 0.8518], ["B", 0.9925, 0.8539, 0.6759], ["O", 0.0805, 0.7659, 0.5383], ["O", 0.0182, 0.9166, 0.5801], ["Mg", 0.3445, 0.215, 0.7023], ["B", 0.3408, 0.9548, 0.6643], ["B", 0.8239, 0.2877, 0.6837], ["O", 0.7663, 0.2185, 0.8262], ["B", 0.9154, 0.7921, 0.8997], ["B", 0.5369, 0.579, 0.5808], ["O", 0.5849, 0.3561, 0.5391], ["O", 0.1215, 0.3421, 0.7959], ["B", 0.3848, 0.1246, 0.59], ["O", 0.6528, 0.4687, 0.7418], ["O", 0.8877, 0.8938, 0.9955], ["O", 0.1893, 0.2457, 0.6902], ["O", 0.4751, 0.9048, 0.9249], ["B", 0.8842, 0.5965, 0.878], ["O", 0.9575, 0.1969, 0.9411], ["B", 0.5894, 0.2087, 0.4701], ["O", 0.6542, 0.0166, 0.5613], ["Mg", 0.3981, 0.951, 0.8778], ["O", 0.5828, 0.1732, 0.8432], ["O", 0.7997, 0.684, 0.6496], ["O", 0.6165, 0.3164, 0.8008], ["B", 0.8273, 0.4003, 0.6244], ["O", 0.9818, 0.4697, 0.8078], ["O", 0.8119, 0.7714, 0.7127], ["O", 0.212, 0.2652, 0.4828], ["O", 0.1361, 0.8825, 0.9621], ["Mg", 0.0248, 0.1115, 0.8275], ["B", 0.3419, 0.755, 0.7642], ["O", 0.2626, 0.9396, 0.8494], ["O", 0.2623, 0.6091, 0.5117], ["B", 0.575, 0.3889, 0.5032], ["O", 0.385, 0.3556, 0.6735], ["Mg", 0.771, 0.689, 0.5911], ["O", 0.0529, 0.048, 0.5315], ["O", 0.286, 0.7805, 0.7923], ["O", 0.6212, 0.1543, 0.9769], ["O", 0.9593, 0.1124, 0.8799], ["B", 0.3858, 0.9068, 0.9453], ["O", 0.8864, 0.8683, 0.8748], ["O", 0.9886, 0.8472, 0.7145], ["B", 0.2948, 0.2807, 0.5568], ["B", 0.4978, 0.0557, 0.6434], ["O", 0.5265, 0.8722, 0.5669], ["B", 0.7284, 0.0845, 0.5804], ["B", 0.5973, 0.1961, 0.9425], ["O", 0.8766, 0.8689, 0.7678], ["O", 0.7869, 0.3586, 0.5905], ["O", 0.6021, 0.3203, 0.4724], ["O", 0.8549, 0.5116, 0.9004], ["B", 0.0541, 0.0184, 0.5682], ["B", 0.0904, 0.5533, 0.5818], ["B", 0.5812, 0.6988, 0.4782], ["B", 0.3646, 0.2027, 0.9004], ["B", 0.7249, 0.4515, 0.7131], ["O", 0.8789, 0.382, 0.4472], ["O", 0.0189, 0.4983, 0.9334], ["O", 0.4195, 0.3786, 0.9823], ["O", 0.9213, 0.7551, 0.5767], ["O", 0.3147, 0.0381, 0.6891], ["B", 0.8681, 0.8974, 0.9584], ["O", 0.951, 0.2766, 0.816], ["O", 0.8411, 0.753, 0.4972], ["O", 0.0348, 0.0387, 0.4667], ["B", 0.7532, 0.7002, 0.5146], ["O", 0.8629, 0.59, 0.8394], ["O", 0.2024, 0.4798, 0.9496], ["O", 0.6319, 0.6166, 0.9769], ["O", 0.6408, 0.3141, 0.6296], ["O", 0.3902, 0.232, 0.5681], ["B", 0.198, 0.1547, 0.938], ["O", 0.5388, 0.48, 0.9404], ["B", 0.872, 0.8546, 0.4824], ["B", 0.4019, 0.4614, 0.6847], ["B", 0.5221, 0.3762, 0.8048], ["Mg", 0.3684, 0.7031, 0.6841], ["O", 0.648, 0.1562, 0.4422], ["O", 0.6479, 0.7305, 0.5072], ["O", 0.9204, 0.926, 0.5065], ["O", 0.2879, 0.9351, 0.9249], ["Mg", 0.7183, 0.4633, 0.5504], ["O", 0.8932, 0.8527, 0.6563], ["O", 0.3432, 0.3007, 0.8842], ["Mg", 0.9354, 0.8714, 0.8237], ["O", 0.9127, 0.0243, 0.8028], ["O", 0.8547, 0.0433, 0.7378], ["Mg", 0.8604, 0.9057, 0.6016], ["Mg", 0.2108, 0.9243, 0.7942], ["Mg", 0.1944, 0.5591, 0.6563], ["O", 0.1268, 0.1631, 0.9082], ["O", 0.4653, 0.1449, 0.6226], ["B", 0.8399, 0.3004, 0.8227], ["B", 0.4948, 0.3869, 0.9539], ["B", 0.1889, 0.1453, 0.5894], ["O", 0.6278, 0.1491, 0.9083], ["B", 0.6021, 0.7932, 0.6644], ["O", 0.6832, 0.1923, 0.5782], ["O", 0.7626, 0.3473, 0.7087], ["B", 0.9086, 0.4842, 0.9344], ["O", 0.1656, 0.5809, 0.6038], ["B", 0.1819, 0.8924, 0.9277], ["B", 0.6157, 0.9528, 0.847], ["O", 0.8012, 0.9758, 0.943], ["O", 0.5332, 0.2882, 0.9387], ["O", 0.519, 0.1481, 0.4906], ["Mg", 0.9506, 0.6383, 0.5273], ["O", 0.7835, 0.4173, 0.5049], ["O", 0.015, 0.5267, 0.5597], ["O", 0.8078, 0.4065, 0.8259], ["O", 0.3475, 0.5473, 0.6703], ["B", 0.6323, 0.9064, 0.5708], ["O", 0.3053, 0.8139, 0.4746], ["B", 0.4187, 0.8143, 0.4769], ["O", 0.1614, 0.0987, 0.7968], ["O", 0.3656, 0.4216, 0.4505], ["O", 0.0876, 0.8947, 0.8298], ["O", 0.1626, 0.4527, 0.4884], ["Mg", 0.3906, 0.5136, 0.5211], ["O", 0.5107, 0.1966, 0.7016], ["O", 0.1421, 0.6197, 0.4576], ["O", 0.0923, 0.0909, 0.5941], ["O", 0.0909, 0.8621, 0.6586], ["B", 0.0028, 0.0051, 0.5004], ["B", 0.0112, 0.1578, 0.9108], ["B", 0.798, 0.5751, 0.6587], ["B", 0.108, 0.5389, 0.9531], ["B", 0.5931, 0.1249, 0.6969], ["B", 0.8905, 0.8257, 0.7313], ["O", 0.4432, 0.1301, 0.886], ["O", 0.7137, 0.9793, 0.8522], ["O", 0.4343, 0.9636, 0.6434], ["O", 0.7824, 0.6216, 0.5391], ["O", 0.6371, 0.5772, 0.5902], ["B", 0.2278, 0.3333, 0.8074], ["O", 0.2885, 0.8568, 0.6625], ["B", 0.2197, 0.3603, 0.5005], ["O", 0.7142, 0.8405, 0.5835], ["B", 0.8794, 0.9871, 0.7697], ["B", 0.1625, 0.9011, 0.8588], ["O", 0.8592, 0.8697, 0.4447], ["O", 0.4836, 0.9017, 0.4732]]}, "structure_after_r2scan": {"lattice_angstrom": [[12.219, 0.0, 0.0], [0.0, 12.219, 0.0], [0.0, 0.0, 35.481]], "sites_fractional": [["In", 0.9699, 0.9713, 0.4223], ["In", 0.2847, 0.287, 0.4331], ["In", 0.0116, 0.4877, 0.4348], ["In", 0.2357, 0.7168, 0.4307], ["In", 0.5114, 0.0078, 0.4396], ["In", 0.7587, 0.2621, 0.4248], ["In", 0.5086, 0.491, 0.4363], ["In", 0.7429, 0.7397, 0.4184], ["As", 0.133, 0.374, 0.3883], ["As", 0.379, 0.1255, 0.3941], ["As", 0.1254, 0.8613, 0.3888], ["As", 0.3831, 0.618, 0.3894], ["As", 0.6242, 0.3816, 0.3857], ["As", 0.8755, 0.1246, 0.3843], ["As", 0.6181, 0.8837, 0.3869], ["As", 0.8863, 0.6135, 0.3877], ["In", 0.006, 0.2527, 0.3444], ["In", 0.2516, 0.001, 0.3472], ["In", 0.9986, 0.7464, 0.3434], ["In", 0.2526, 0.5028, 0.3448], ["In", 0.4985, 0.2469, 0.3458], ["In", 0.7473, 0.9993, 0.3433], ["In", 0.4975, 0.7501, 0.3451], ["In", 0.7523, 0.5019, 0.3435], ["As", 0.125, 0.125, 0.3013], ["As", 0.375, 0.375, 0.3013], ["As", 0.125, 0.625, 0.3013], ["As", 0.375, 0.875, 0.3013], ["As", 0.625, 0.125, 0.3013], ["As", 0.875, 0.375, 0.3013], ["As", 0.625, 0.625, 0.3013], ["As", 0.875, 0.875, 0.3013], ["In", 0.0, 0.0, 0.2583], ["In", 0.25, 0.25, 0.2583], ["In", 0.0, 0.5, 0.2583], ["In", 0.25, 0.75, 0.2583], ["In", 0.5, 0.0, 0.2583], ["In", 0.75, 0.25, 0.2583], ["In", 0.5, 0.5, 0.2583], ["In", 0.75, 0.75, 0.2583], ["As", 0.125, 0.375, 0.2152], ["As", 0.375, 0.125, 0.2152], ["As", 0.125, 0.875, 0.2152], ["As", 0.375, 0.625, 0.2152], ["As", 0.625, 0.375, 0.2152], ["As", 0.875, 0.125, 0.2152], ["As", 0.625, 0.875, 0.2152], ["As", 0.875, 0.625, 0.2152], ["In", 0.0, 0.25, 0.1722], ["In", 0.25, 0.0, 0.1722], ["In", 0.0, 0.75, 0.1722], ["In", 0.25, 0.5, 0.1722], ["In", 0.5, 0.25, 0.1722], ["In", 0.75, 0.0, 0.1722], ["In", 0.5, 0.75, 0.1722], ["In", 0.75, 0.5, 0.1722], ["As", 0.125, 0.125, 0.1291], ["As", 0.375, 0.375, 0.1291], ["As", 0.125, 0.625, 0.1291], ["As", 0.375, 0.875, 0.1291], ["As", 0.625, 0.125, 0.1291], ["As", 0.875, 0.375, 0.1291], ["As", 0.625, 0.625, 0.1291], ["As", 0.875, 0.875, 0.1291], ["In", 0.9891, 0.0093, 0.0875], ["In", 0.2408, 0.2576, 0.0846], ["In", 0.0029, 0.4957, 0.0823], ["In", 0.2539, 0.7453, 0.0879], ["In", 0.4989, 0.9978, 0.0853], ["In", 0.7523, 0.2528, 0.0863], ["In", 0.5011, 0.5007, 0.0865], ["In", 0.7494, 0.753, 0.0843], ["As", 0.1386, 0.3852, 0.035], ["As", 0.3612, 0.1163, 0.0446], ["As", 0.1163, 0.8722, 0.0532], ["As", 0.3827, 0.6307, 0.0442], ["As", 0.6355, 0.3848, 0.0428], ["As", 0.881, 0.1393, 0.0404], ["As", 0.6232, 0.8801, 0.0388], ["As", 0.8837, 0.6374, 0.0425], ["In", 0.0228, 0.2417, 0.9938], ["In", 0.2205, 0.9876, 0.0048], ["In", 0.0196, 0.7667, 0.9987], ["In", 0.305, 0.5117, 0.9885], ["In", 0.5009, 0.2436, 0.0138], ["In", 0.7469, 0.0198, 0.001], ["In", 0.4947, 0.7573, 0.9945], ["In", 0.7486, 0.5289, 0.9999], ["O", 0.1181, 0.8396, 0.8984], ["O", 0.1923, 0.2053, 0.5717], ["O", 0.2884, 0.3391, 0.5367], ["O", 0.2651, 0.3599, 0.8326], ["O", 0.8281, 0.4752, 0.6316], ["B", 0.7765, 0.0767, 0.7226], ["O", 0.3524, 0.8794, 0.9892], ["O", 0.8988, 0.7154, 0.8716], ["B", 0.0091, 0.7735, 0.5691], ["Mg", 0.2443, 0.7417, 0.5308], ["B", 0.1925, 0.5363, 0.4899], ["O", 0.5014, 0.6981, 0.6642], ["O", 0.4761, 0.399, 0.7687], ["Mg", 0.8063, 0.0283, 0.8929], ["O", 0.0932, 0.3951, 0.696], ["O", 0.2855, 0.0624, 0.7535], ["O", 0.8292, 0.144, 0.6973], ["O", 0.2798, 0.198, 0.7977], ["O", 0.3992, 0.6674, 0.7379], ["O", 0.7837, 0.5011, 0.6976], ["B", 0.6444, 0.2166, 0.8252], ["O", 0.3331, 0.8461, 0.5576], ["O", 0.5103, 0.8832, 0.8481], ["O", 0.1196, 0.6447, 0.9776], ["B", 0.2625, 0.9688, 0.7316], ["B", 0.8866, 0.4606, 0.8248], ["B", 0.5368, 0.4183, 0.7365], ["O", 0.4345, 0.6131, 0.9589], ["O", 0.2775, 0.0674, 0.6085], ["B", 0.8652, 0.4154, 0.4843], ["B", 0.5575, 0.1344, 0.8826], ["O", 0.4408, 0.5292, 0.5685], ["O", 0.4931, 0.4082, 0.7014], ["O", 0.4695, 0.6871, 0.4865], ["O", 0.8104, 0.0222, 0.6025], ["O", 0.6236, 0.6418, 0.4483], ["O", 0.1574, 0.1316, 0.9743], ["O", 0.8579, 0.295, 0.6569], ["B", 0.4246, 0.8979, 0.5659], ["O", 0.5514, 0.4651, 0.4963], ["O", 0.2987, 0.1452, 0.9296], ["O", 0.5759, 0.0184, 0.6729], ["Mg", 0.4998, 0.2442, 0.6607], ["O", 0.4602, 0.3568, 0.8347], ["B", 0.0143, 0.3263, 0.8058], ["O", 0.1851, 0.661, 0.6823], ["O", 0.9334, 0.5078, 0.4868], ["Mg", 0.5358, 0.1498, 0.5473], ["B", 0.7891, 0.7491, 0.6766], ["B", 0.2308, 0.1002, 0.7859], ["O", 0.8627, 0.4699, 0.9629], ["B", 0.5368, 0.5706, 0.9577], ["O", 0.6807, 0.7992, 0.6675], ["O", 0.4339, 0.0152, 0.5697], ["B", 0.1321, 0.3029, 0.7042], ["O", 0.8796, 0.7884, 0.9349], ["O", 0.2238, 0.877, 0.7439], ["B", 0.1743, 0.7653, 0.6722], ["O", 0.6662, 0.079, 0.7279], ["B", 0.6914, 0.2439, 0.6069], ["B", 0.362, 0.3294, 0.8499], ["B", 0.9796, 0.8134, 0.6807], ["O", 0.0807, 0.7286, 0.5445], ["O", 0.0149, 0.8808, 0.5853], ["Mg", 0.3272, 0.1655, 0.7086], ["B", 0.3276, 0.9138, 0.668], ["B", 0.8115, 0.2506, 0.6885], ["O", 0.7547, 0.1955, 0.8288], ["B", 0.8921, 0.8039, 0.8971], ["B", 0.5364, 0.5364, 0.5805], ["O", 0.5878, 0.3211, 0.54], ["O", 0.1145, 0.2925, 0.7964], ["B", 0.3829, 0.0926, 0.5946], ["O", 0.6436, 0.4502, 0.7393], ["O", 0.8833, 0.8775, 0.9934], ["O", 0.1722, 0.2123, 0.7135], ["O", 0.4601, 0.8413, 0.9353], ["B", 0.8722, 0.606, 0.8711], ["O", 0.9493, 0.2033, 0.9429], ["B", 0.594, 0.1805, 0.4715], ["O", 0.6536, 0.98, 0.5632], ["Mg", 0.39, 0.8758, 0.8828], ["O", 0.5694, 0.16, 0.8458], ["O", 0.7931, 0.6472, 0.6534], ["O", 0.6095, 0.2914, 0.7995], ["B", 0.8211, 0.3628, 0.6294], ["O", 0.9841, 0.4327, 0.8077], ["O", 0.795, 0.7376, 0.7167], ["O", 0.2163, 0.2415, 0.484], ["O", 0.121, 0.8908, 0.9633], ["Mg", 0.0104, 0.0856, 0.8306], ["B", 0.3438, 0.6888, 0.7669], ["O", 0.2607, 0.8735, 0.8517], ["O", 0.2635, 0.5818, 0.5142], ["B", 0.5836, 0.3599, 0.5044], ["O", 0.3541, 0.3006, 0.6752], ["Mg", 0.7659, 0.6542, 0.5934], ["O", 0.0697, 0.003, 0.5358], ["O", 0.2893, 0.7114, 0.7957], ["O", 0.6248, 0.149, 0.9776], ["O", 0.9433, 0.1211, 0.8815], ["B", 0.3668, 0.8766, 0.9515], ["O", 0.8948, 0.8995, 0.8796], ["O", 0.9753, 0.8048, 0.7192], ["B", 0.2913, 0.2479, 0.5606], ["B", 0.4863, 0.0185, 0.6496], ["O", 0.5231, 0.8395, 0.5715], ["B", 0.7217, 0.0485, 0.5843], ["B", 0.6093, 0.1873, 0.9425], ["O", 0.8635, 0.8312, 0.7723], ["O", 0.776, 0.3206, 0.5967], ["O", 0.61, 0.2923, 0.4735], ["O", 0.8457, 0.5439, 0.9009], ["B", 0.0582, 0.9789, 0.5728], ["B", 0.0751, 0.4936, 0.5907], ["B", 0.582, 0.6795, 0.4818], ["B", 0.3672, 0.177, 0.9016], ["B", 0.7265, 0.4207, 0.7157], ["O", 0.8775, 0.3646, 0.4484], ["O", 0.0157, 0.5493, 0.93], ["O", 0.4247, 0.3684, 0.9761], ["O", 0.918, 0.7195, 0.5816], ["O", 0.2981, 0.9938, 0.6942], ["B", 0.85, 0.8783, 0.9573], ["O", 0.9385, 0.2429, 0.8138], ["O", 0.843, 0.7252, 0.5002], ["O", 0.0311, 0.019, 0.472], ["B", 0.755, 0.6716, 0.5172], ["O", 0.8712, 0.5658, 0.8348], ["O", 0.1919, 0.488, 0.9477], ["O", 0.6203, 0.6269, 0.9753], ["O", 0.6358, 0.2683, 0.6375], ["O", 0.3874, 0.2011, 0.5731], ["B", 0.1881, 0.1489, 0.9375], ["O", 0.5605, 0.4703, 0.9412], ["B", 0.8736, 0.828, 0.4863], ["B", 0.3845, 0.4027, 0.6862], ["B", 0.5132, 0.3499, 0.8009], ["Mg", 0.3571, 0.655, 0.6859], ["O", 0.6506, 0.1293, 0.4431], ["O", 0.6499, 0.7054, 0.511], ["O", 0.9278, 0.8933, 0.511], ["O", 0.2821, 0.9051, 0.926], ["Mg", 0.7218, 0.4265, 0.5531], ["O", 0.8805, 0.8175, 0.661], ["O", 0.3537, 0.2731, 0.8829], ["Mg", 0.9292, 0.8364, 0.8295], ["O", 0.9087, 0.9878, 0.8058], ["O", 0.8397, 0.0047, 0.7423], ["Mg", 0.8557, 0.8718, 0.6052], ["Mg", 0.2089, 0.8525, 0.7977], ["Mg", 0.1729, 0.508, 0.6692], ["O", 0.1154, 0.161, 0.9085], ["O", 0.4591, 0.1087, 0.6288], ["B", 0.8327, 0.2731, 0.8247], ["B", 0.5084, 0.3762, 0.9507], ["B", 0.1864, 0.1103, 0.5928], ["O", 0.6424, 0.1337, 0.9088], ["B", 0.5886, 0.7495, 0.666], ["O", 0.6731, 0.1555, 0.5832], ["O", 0.7512, 0.3121, 0.7135], ["B", 0.9083, 0.521, 0.9333], ["O", 0.1439, 0.4993, 0.6168], ["B", 0.1699, 0.8768, 0.9299], ["B", 0.605, 0.9213, 0.8522], ["O", 0.7862, 0.9641, 0.945], ["O", 0.5525, 0.2817, 0.9351], ["O", 0.5231, 0.1217, 0.4924], ["Mg", 0.952, 0.6056, 0.5323], ["O", 0.7975, 0.3784, 0.5101], ["O", 0.0043, 0.4886, 0.5653], ["O", 0.8102, 0.3806, 0.8313], ["O", 0.329, 0.4955, 0.6807], ["B", 0.6299, 0.8716, 0.5739], ["O", 0.3045, 0.7887, 0.4785], ["B", 0.4179, 0.7887, 0.479], ["O", 0.1498, 0.0496, 0.8034], ["O", 0.3709, 0.414, 0.4591], ["O", 0.0849, 0.829, 0.8322], ["O", 0.1619, 0.4264, 0.4922], ["Mg", 0.3924, 0.4797, 0.5172], ["O", 0.4929, 0.1563, 0.7091], ["O", 0.1422, 0.5948, 0.4606], ["O", 0.0907, 0.0542, 0.5987], ["O", 0.0784, 0.8191, 0.6635], ["B", 0.0094, 0.9731, 0.5049], ["B", 0.9992, 0.1625, 0.9119], ["B", 0.8028, 0.5392, 0.6625], ["B", 0.1084, 0.5606, 0.9525], ["B", 0.5773, 0.0863, 0.7044], ["B", 0.8755, 0.7879, 0.7359], ["O", 0.4541, 0.1062, 0.8951], ["O", 0.6966, 0.9643, 0.8569], ["O", 0.4218, 0.9265, 0.6483], ["O", 0.7822, 0.5904, 0.5413], ["O", 0.6357, 0.5368, 0.5915], ["B", 0.2198, 0.2856, 0.8092], ["O", 0.2761, 0.8156, 0.6651], ["B", 0.2176, 0.3328, 0.5041], ["O", 0.7109, 0.8054, 0.5873], ["B", 0.8695, 0.9491, 0.7737], ["B", 0.1562, 0.8467, 0.8613], ["O", 0.8548, 0.8518, 0.4494], ["O", 0.4837, 0.874, 0.4722]]}, "definitions": "The barrier for holes is the channel's valence edge less the insulator's, and that for electrons is the insulator's conduction edge less the channel's. By our own rule, the glass's valence edge passes over one filled level for every 20 anions, which in oxides usually puts it 0.2 to 0.7 eV under the highest, and with nitrogen can put it further. Its conduction edge passes over up to as many empty levels that are spread over fewer than ten atoms.", "run_times": ["r²SCAN and HSE06 on the channel's crystal in our DFT code (8 atoms): 52 s on 16 vCPUs (AMD EPYC).", "melt, quench and vibrations of the glass with PET-MAD, 6 runs (132 atoms): 3,527 to 3,620 s each on 4 vCPUs (AMD EPYC).", "r²SCAN relaxation of the glass in our DFT code, 6 runs (132 atoms): 134 to 739 s each on 16 vCPUs (AMD EPYC, Intel Xeon).", "levels of the glass in our DFT code, once with HSE06 and twice with dielectric-dependent PBE0, 6 runs (132 atoms): 233 to 580 s each on 16 vCPUs (AMD EPYC, Intel Xeon).", "melt and quench of the insulator on the channel with PET-MAD, 10 runs (292 atoms): 1,295 to 1,854 s each on 16 vCPUs (AMD EPYC, Intel Xeon).", "r²SCAN relaxation of the stack in our DFT code, 10 runs (292 atoms): 366 to 967 s each on 16 vCPUs (AMD EPYC, Intel Xeon)."]}